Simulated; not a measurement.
{"formula": "ZnAlPSe", "space_group": "R3m", "property": "point defect", "of": {"defect": "Mg on Al's site"}, "method": {"name": "HSE06 supercell at one k-point, with the atoms held where r²SCAN left them after a search in PBEsol, and corrected for its size", "program": "VASP 6.6.1, with our DFT code for the band gap and the permittivities, and pydefect 0.10.1 for the correction", "known_error": "Only two deep acceptors' levels were checked, which were 0.06 and 0.13 eV deeper than measured; it binds localised holes less deeply than our study in r²SCAN, by up to 2 eV in the widest gaps."}, "notes": ["Charges from +1 to −1 were calculated, in a supercell of 48 atoms whose images lie 10.4 Å apart. There, at one mean-value k-point, away from Γ, VASP relaxed eight defect structures with PBEsol, and then, with r²SCAN, the best at each charge that the defect held. A relaxation stops, often at its first step in the second functional, once it is predicted to gain under 4 meV more in the first or 8 meV in the second, and that gain is counted. One that runs out of steps may have up to 50 meV left. The size correction (after Kumagai and Oba) uses a static permittivity of 9.4 to 9.6 by axis.", "Only the nearest neighbours are listed, so longer bonds may be left out.", "The remaining notes are on the crystal's structure and ground state.", "The gap in r²SCAN is typically 20 to 30% too narrow, by our tests."], "caution": "Some of these results are doubtful; see the notes after them.", "values": {"host_band_gap_eV": 2.91, "stable_charges": [0, -1], "further_charges_may_be_stable": true, "transition_levels": [{"charges": "0/-1", "above_valence_band_eV": null, "below_conduction_band_eV": null}]}, "structure": {"cell": {"a": 3.924, "c": 19.337}, "sites": [["Zn", "3a", 0, 0, 0], ["Al", "3a", 0, 0, 0.4908], ["P", "3a", 0, 0, 0.1207], ["Se", "3a", 0, 0, 0.617]], "relaxed_in": "r²SCAN", "starting_structure": "a calculated one, made by putting other elements into a structure from the Materials Project or the Crystallography Open Database and relaxing it with the learned potential PET-OMat"}, "ground_state": {"method": "r²SCAN", "program": "our DFT code", "energy_above_hull_meV_per_atom": 9, "magnetic_order": "none"}, "notes_on_the_results": {"notes": ["VASP then ran HSE06 on two of the defect's structures and on the perfect cell, with the atoms held. Those are the states that were stable in r²SCAN or might become so, and the hybrid hasn't tested any other charge. The valence-band top is the perfect cell's highest level, moved by r²SCAN's step from its k-point to the true top, and the gap of 2.9 eV is HSE06's by our DFT code.", "As the Fermi level rises through the gap, the defect's charge goes from 0 to −1. (0/−1) isn't settled: at a charge of 0, the study in r²SCAN, with self-interaction taken out, traps its hole, and the hybrid binds it less than that study does, and by under 0.6 eV if at all, on a structure from that study. It isn't known whether the defect can turn positive.", "Counting from the valence-band top, the study from r²SCAN's energies, in the same gap, has (0/−1) at 0.33 eV. That study's energy at a charge of 0 isn't plain r²SCAN's, whose self-interaction tends to spread a carrier. The trapped hole's energy is taken from its orbital, as calculated in the same structure without that carrier.", "At a charge of −1, it has 3 P at 2.48 Å and 1 Se at 2.54 Å, where Al had 3 P at 2.37 Å and 1 Se at 2.44 Å.", "With self-interaction taken out, the study in r²SCAN traps a hole 0.33 eV from the valence-band top, at a charge of 0. Methods can differ by half an eV or more on such a carrier, even on one structure.", "These further numbers aren't settled. A state at a charge of 0 isn't counted, since a carrier is bound less than in r²SCAN with its self-interaction taken out. If it is counted, then by HSE06's own states, at 0 and −1, (0/−1) lies 0.14 eV above the valence-band top.", "No starting structure put a second hole into the first one's distortion, so a state with two may lie lower than any here, which would deepen its level or add one.", "HSE06 often makes so wide a gap too narrow, by a few tenths of an eV or, in the widest, by over 2 eV, so levels may lie further from one edge or both than is given, and one just inside the true gap may be missed."]}, "run_times": {"this_property": ["Our DFT code, r²SCAN single point (4 atoms, 108 k-points): 4 s on 4 vCPUs (Intel Xeon 6975P-C).", "Our DFT code, HSE06 single point (4 atoms, 108 k-points): 13 s on 16 vCPUs (AMD EPYC).", "Our DFT code, r²SCAN single point with band energies (4 atoms, 256 k-points, bands at 4 k-points): 7 s on 4 vCPUs (AMD EPYC).", "Our DFT code, r²SCAN DFPT Γ-point phonons, permittivity and Born charges with their ground state (4 atoms, 196 k-points, further k-points of its own for the field's response): 34 s on 4 vCPUs (AMD EPYC).", "pydefect, finite-size charge corrections, 11 runs: 2 to 3 s each on 4 vCPUs (AMD EPYC), summing to 26 s.", "Its runs, timed or not, include those on the perfect crystal, and the semilocal search for the defect's structures."]}}